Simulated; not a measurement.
{"formula": "LaNiSb3", "space_group": "Pbcm", "property": "optical response and colour of a metal", "method": {"name": "r²SCAN", "program": "dft", "known_error": "In our tests on 21 metals, its reflectance near 633 nm missed the measured one by 4 percentage points in the median, but by 19 to 28 in copper, TiN and AuAl₂, and in an earlier test by 38 in VN."}, "notes": ["The spectrum is that of independent particles, without local fields or spin–orbit coupling. The free electrons' damping isn't calculated, but taken as 0.1 eV. The transitions between bands are smeared by 0.1 eV, and their lifetimes, which would smooth peaks and dips, are left out.", "A reflectance is a flat surface's at normal incidence, and the colour is that of its mirror reflection in daylight. They and ε are means over polarisations. The film is free-standing and has that mean ε, and the sunlight is AM1.5G. The sphere is far smaller than the wavelength, and a value for a range is a mean over photon energy.", "r²SCAN misplaces the f levels of La, so the transitions from or to them are unreliable.", "The lowest plasmon is taken as the first energy at which ε₁ rises through zero with an ε₂ under 2, or under 5 if that zero is sharp. The strongest peak of energy loss can lie far higher. Over 8 eV ε₁ often grazes zero, so the plasmon can be many eV wide, and another zero could have counted. Its energy hasn't been tested against measurement."], "values": {"unscreened_plasma_energy_of_free_electrons_eV": 3.26, "least_unscreened_plasma_energy_over_polarisations_eV": 0.69, "polarisation_of_plasmon_and_onset": "along b", "lowest_plasmon_eV": 14.72, "interband_onset_eV": null, "reflectance_percent": {"450 nm": 47, "550 nm": 51, "633 nm": 53, "650 nm": 54}, "permittivity_at_633_nm": {"ε1": -0.21, "ε2": 17}, "interband_ε2": {"0.5 eV": 65, "0.75 eV": 54, "1 eV": 30, "1.25 eV": 23, "1.5 eV": 20, "2 eV": 16, "3 eV": 13, "5 eV": 9.1}, "plasmonic_quality_−ε1/ε2_at_633_nm": 0.01, "colour_CIELAB": {"L*": 76, "a*": 0, "b*": 4, "C*": 4}, "sunlight_absorbed_by_an_opaque_piece_percent": 42, "daylight_through_a_10_nm_film_percent": 29, "width_of_hyperbolic_range_eV": 0.09, "absorption_of_a_small_sphere_in_water_um2_per_um3": {"400 to 700 nm": 16, "700 to 1350 nm": 4.9}, "mean_interband_ε2_from_800_to_2500_nm": 36}, "structure": {"cell": {"a": 13.03, "b": 6.251, "c": 12.271}, "sites": [["La", "4c", 0.2009, 0.25, 0], ["La", "4d", 0.1968, 0.7223, 0.25], ["Ni", "8e", 0.4068, 0.5472, 0.6351], ["Sb", "4c", 0.4735, 0.25, 0], ["Sb", "4c", 0.7158, 0.25, 0], ["Sb", "4d", 0.2909, 0.2212, 0.25], ["Sb", "4d", 0.445, 0.5959, 0.25], ["Sb", "8e", 0.0027, 0.5135, 0.6239]], "relaxed_in": "r²SCAN", "starting_structure": "a measured one from the Crystallography Open Database"}, "ground_state": {"method": "r²SCAN", "program": "dft", "energy_above_hull_meV_per_atom": 8, "magnetic_order": "none"}, "notes_on_the_results": {"notes": ["The free electrons' plasma energy is 3.26 eV (0.7 along a, 4.0 along b and 3.9 along c). The plasmon is given for light polarised along b, where the crystal conducts best. That polarisation's ε₁ first rises through zero at 3.02 eV, but with an ε₂ of 12 that is too damped to count as a plasmon. The lowest zero that is sharp, or has little loss, is the plasmon at 14.72 eV.", "For light polarised along b, the ε₂ of the transitions between bands is already over 1 at 0.3 eV, the lowest energy that is looked at, so no onset is given. A clear window, in which it stays under 1 just above the plasmon, is looked for only where the plasmon lies under 5 eV.", "At 633 nm, by axis, ε is 7.2 + 18i along a, −4.3 + 15i along b and −3.6 + 17i along c. Depending on the polarisation, it reflects 47% along a, 55% along b and 56% along c, a contrast of 8 points by the unrounded values.", "The absorption of a small sphere of it in water has no strong, clear peak between 0.5 and 5 eV, but rises to 59 μm² per μm³ by 5 eV. The sphere's plasmon needs ε₁ near −3.5 and a small ε₂.", "From 1.03 eV to 1.12 eV the crystal is hyperbolic: ε₁ is negative for one polarisation and positive for another, and in both larger in size than ε₂. The loss matters least at 1.08 eV, where ε is 21 + 19i along a, −33 + 32i along b and −24 + 29i along c. Its lower end is set by the negative ε₁, and just beyond it ε is −38 + 38i along b. Its upper end is set by the negative ε₁, and just beyond it ε is −28 + 29i along b."]}, "run_times": {"this_property": ["r²SCAN single point with independent-particle optics (40 atoms, 72 k-points, 36-point k-mesh for the optics, 709 bands, k·p interpolation between the k-points): 5.7 min on 16 vCPUs (AMD EPYC)."]}}